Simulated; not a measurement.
{"formula": "Ba3Ti2NbO9", "space_group": "P-3m1", "property": "orbital make-up of the electronic states", "method": {"name": "r²SCAN+U (U = 1.4 eV on Ti), with Löwdin's projections of the states", "program": "our DFT code", "known_error": "In our tests on eleven compounds of Cr to Ni, VASP's U, which acts on other orbitals than our DFT code's, gave the d states 1 to 9 points more of the valence edge, in one made the lowest empty state another band's, and moved the d states' centre up by up to 0.4 eV and the anion's p down by up to 0.6 in the five where those were compared, while another choice of orbitals often changes a share by 10 to 60% of itself."}, "notes": ["Our DFT code projects the states on free atoms' orbitals, made orthogonal by Löwdin's method, and our own script averages over energy, so counts and shares are approximate.", "A shell's centre is the mean energy of the middle 80% of its filled states, over all its element's atoms, and its marks are the means around their 10% and 90% points. Its count includes its share of the bonds, so a formally empty shell has one too.", "What a shell has below the lowest energy that is counted, as in the 2s bands of N, O and F, is left out, so its count can be short.", "Energies are from the Fermi level, and states are counted down to −12 eV, or −17 for Ba 5p. A shell may have gaps between its marks, so its centre is a mean and needn't be a level. Weight in a distant band can pull a mark far out, and the centre too.", "The U lowers the filled states of the shell that it acts on and raises the empty ones, so these figures depend on its size.", "Densities of states are of both spins, and are converged to about 5%, except beside narrow peaks and in dips. Those at the Fermi level are averaged over about 0.1 eV, so beside a steep edge they take in its tail.", "The rest of the states lies in shells that aren't named, such as most elements' outer s, or in no orbital, as between the atoms. Most metals' empty p shells aren't projected on, so their neighbours' counts and shares take in part of that weight.", "The empty d shell of Ba is projected on for the shares, and not for the counts.", "The d shell of Ba is wide enough to take in part of the neighbours' states, so its weight at the Fermi level can be too high.", "These states are calculated without spin–orbit coupling, which would split Ba 5p.", "The remaining notes are on the crystal's structure and ground state.", "r²SCAN+U can choose the wrong magnetic order, or give one to a crystal that really has none."], "caution": "The crystal's structure or ground state is in some doubt; see the notes after the results.", "values": {"filled_shells": {"Ba 5p": {"electrons_per_atom": 5.9, "centre_eV": -13.05, "lower_mark_eV": -13.4, "upper_mark_eV": -11.2}, "Ti 3d": {"electrons_per_atom": 2.0, "centre_eV": -4.94, "lower_mark_eV": -6.8, "upper_mark_eV": -0.2}, "Nb 4d": {"electrons_per_atom": 2.6, "centre_eV": -6.08, "lower_mark_eV": -7.2, "upper_mark_eV": -2.6}, "O 2p": {"electrons_per_atom": 5.0, "centre_eV": -4.86, "lower_mark_eV": -6.7, "upper_mark_eV": -3.4}}, "states_at_the_fermi_level_per_eV_per_atom": 0.17, "mean_states_per_eV_per_atom_in_ranges_from_the_fermi_level": {"−1.5 to 0 eV": 0.044, "−0.3 to 0 eV": 0.2, "0 to 0.3 eV": 0.19, "0 to 1.5 eV": 0.42}, "shares_at_the_fermi_level_percent": {"Ti 3d": 68, "Nb 4d": 21, "O 2p": 7, "Ba 5d": 2, "the rest": 1}, "states_at_the_fermi_level_per_eV_per_atom_of_its_element": {"Ba 5d": 0.02, "Ti 3d": 0.86, "Nb 4d": 0.54, "O 2p": 0.019}}, "structure": {"cell": {"a": 5.707, "c": 6.994}, "sites": [["Ba", "1a", 0, 0, 0], ["Ba", "2d", "1/3", "2/3", 0.3311], ["Ti", "2d", "1/3", "2/3", 0.8412], ["Nb", "1b", 0, 0, 0.5], ["O", "3e", 0.5, 0, 0], ["O", "6i", 0.1666, 0.8334, 0.6668]], "relaxed_in": "r²SCAN+U (U = 1.4 eV on Ti)", "starting_structure": "a calculated one from the Alexandria database"}, "ground_state": {"method": "r²SCAN+U", "program": "our DFT code", "energy_above_hull_meV_per_atom": 0, "magnetic_order": "antiferromagnetic", "kind_of_order_is_decided_in_this_method": false}, "notes_on_the_results": {"notes": ["Within 1.5 eV of the Fermi level the density of states, per eV and atom and averaged over about 0.1 eV, is highest (0.84) at the upper end of that range. Unaveraged, it is under 0.002, as in a gap or a very light band, from about −2.98 to −0.38 eV.", "The remaining notes are on the crystal's structure and ground state.", "The magnetic order is undecided, since the lowest states are too close to rank with confidence.", "The Ti ions lie on a symmetry axis and, by a rough count from the net moment, may have their d level partly filled, and no run started from a Jahn–Teller distortion that alternates from ion to ion. So r²SCAN+U could have missed a gap that needs such a distortion, or an order of the orbitals or charges.", "The electrons with a U may settle in several states, and this is the lowest that a search found in this cell.", "The ground state's Fermi level lies about 0.4 eV above a gap of about 2.6 eV, with 2 electrons between them for every 30 atoms.", "The crystal comes out as a metal with its U, which suits insulators: a U favours moments, and an order of charges or orbitals that would open a gap can be missed."]}, "run_times": {"this_property": ["Our DFT code, r²SCAN+U single point with density of states, 2 runs (30 atoms, 147 k-points, 845-point k-mesh for the density of states, spin-polarised): 74 to 75 s each on 16 vCPUs (AMD EPYC).", "Of these, the runs added for the analysis of the shells (methods run: r²SCAN+U) used 20 vCPU-minutes.", "Of these, the runs added for the analysis of the Fermi level (methods run: r²SCAN+U) used 20 vCPU-minutes.", "A calculation may also rest on runs that weren't added for it."]}}